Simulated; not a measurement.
{"formula": "AgNO3", "space_group": "R3c", "property": "point defect", "of": {"defect": "interstitial Li"}, "method": {"name": "r²SCAN supercell at one k-point, searched from several starting structures in PBEsol, corrected for its size, and set against HSE06's band edges", "program": "VASP 6.6.1, with our DFT code for the band edges and the permittivity, and pydefect 0.10.1 for the correction"}, "notes": ["Charges from +1 to −1 were calculated, in a supercell of 60 atoms whose images lie 9.6 Å apart. There, at one mean-value k-point, away from Γ, VASP relaxed six defect structures with PBEsol, and then, with r²SCAN, the best at each charge that the defect held. A relaxation stops, often at its first step in the second functional, once it is predicted to gain under 4 meV more in the first or 8 meV in the second, and that gain is counted. One that runs out of steps may have up to 50 meV left. The size correction (after Kumagai and Oba) uses a static permittivity of 7.4 to 7.5 by axis.", "Only its likeliest places were calculated, so a lower one may have been missed. Only the nearest neighbours are listed, so longer bonds may be left out.", "The remaining notes are on the crystal's structure and ground state.", "r²SCAN puts Cu's and Ag's filled d levels too high, so such a compound's gap is typically 0.8 to 1.5 eV too narrow, and can close."], "caution": "Some of these results are doubtful; see the notes after them.", "values": {"stable_charges": null, "transition_levels": null, "formation_energy_with_fermi_level_at_valence_band_top_eV": null, "formation_energy_with_fermi_level_in_mid_gap_eV": null}, "structure": {"cell": {"a": 5.155, "c": 16.388}, "sites": [["Ag", "6a", 0, 0, 0], ["N", "6a", 0, 0, 0.2246], ["O", "18b", 0.1263, 0.3981, 0.3907]], "relaxed_in": "r²SCAN", "starting_structure": "a calculated one from the Materials Project"}, "ground_state": {"method": "r²SCAN", "program": "our DFT code", "energy_above_hull_meV_per_atom": 0, "magnetic_order": "none"}, "notes_on_the_results": {"notes": ["The band edges are HSE06's, by our DFT code, 3.6 eV apart. Aligned by the mean electrostatic potential, HSE06's valence-band top lies 0.92 eV below r²SCAN's, and its conduction-band bottom 0.50 eV above r²SCAN's, whose gap is 2.16 eV with the supercell's settings. Unless it is said below, a deep level stays put while those edges move, so its depth changes by that edge's shift.", "The defect's levels aren't settled, since at a charge of −1 the whole cell rearranged. Started from the same rearrangement, the perfect supercell gains nothing that matters in PBEsol, so the rearrangement is the defect's own, and reaches too far for this cell.", "The study goes on without counting those runs of the defect, so none of the numbers below is settled. That leaves no calculated state at a charge of −1, though one there may be stable. It may lie far lower, so any formation energy below may be far too high, and any charge beyond those that were calculated is a guess. As the Fermi level rises through the gap, the defect's charge goes from +1 to 0. (+1/0) lies 2.40 eV above the valence-band top and 1.18 eV below the conduction-band bottom: its electron traps itself on and around one N (one with 3 O neighbours). That comes from the closed shell's own orbital, counted from the band edge, which avoids the self-interaction that spreads such a carrier. This level moves with that edge, so HSE06's shift is no part of its depth. In our tests an electron that spreads this far over its neighbours came out up to 1 eV deeper than in HSE06, where that charge often wasn't stable.", "At a charge of +1, it has 3 O at 1.85 Å, and one Ag atom has moved 0.8 Å away from it. At a charge of 0 the defect has the trapped electron. 29% of its orbital is on one N, with 45% in all on three O nearby. The N's 3 bonds to O, of 1.27 Å, lengthen by 0.06 Å. The N moves 0.26 Å out of the plane of those three. Farther out, one Li at 2.56 Å moves most, by 0.58 Å.", "Formation energy, not settled: 1.73 eV with the Fermi level in mid-gap (−0.06 eV at the valence-band top and 2.34 eV at the conduction-band bottom), with a chemical potential, counted from the element at 0 K, of −3.90 eV for Li, in equilibrium with N₂ gas at 1000 K and 1 bar, solid AgO from the Materials Project and solid LiNO₃ from the Materials Project. By these energies the crystal can't form from N₂ and O₂ at 1000 K and 1 bar (−1.03 eV for N and −1.10 eV for O), so the growth that needs the least of those gases is taken, whether or not it is the best. Where the energy is below zero, the defect would form until it had moved the Fermi level.", "At a charge of 0 the defect can capture a hole from the valence-band top, which frees 2.40 eV. Its luminescence isn't settled, since its levels aren't, so these numbers are only for information. The atoms then move, by 4.8 amu^½ Å in mass-weighted distance, and give 1.08 eV to phonons, so the emission peaks at 1.32 eV. Of that relaxation, 0.26 eV is the correction for the cell's size, mostly for the ions' polarisation beyond it. The motion and its forces are only those within the cell. By the forces that set off that motion, the phonons' mean energy is 68 meV, and so the Huang–Rhys factor is 16. That makes the band 0.64 eV wide at half its height in the cold, and 0.69 eV at 300 K. The two states' parabolas cross 0.40 eV up, which is the classical barrier to capture without light. Any error in HSE06's gap passes into these energies.", "At a charge of −1 at least one starting structure didn't settle, or rearranged the whole cell, and is left out.", "These further numbers aren't settled. A state at a charge of −1 isn't counted, since the whole cell rearranged. If it is counted, then by r²SCAN's own states, at +1 and −1, without the trapped one, (+1/−1) lies 1.11 eV below the conduction-band bottom.", "Another form of this crystal is 4 meV per atom lower, so this one may be unstable to a distortion that this supercell can't hold."], "on_the_method": {"known_error": "This sort of defect wasn't checked systematically, but donors' levels deeper than 0.1 eV were 0.4 eV from measured ones on average, and anion vacancies' 0.6 eV; formation energies were 0.5 eV off for Schottky and Frenkel pairs, nearly all in halides, and a like calculation of neutral oxygen vacancies was 0.8 eV off."}}, "run_times": {"this_property": ["Our DFT code, r²SCAN single point (10 atoms, 108 k-points): 4 s on 4 vCPUs (AMD EPYC).", "Our DFT code, HSE06 single point with band energies (10 atoms, 108 k-points, bands at 1 k-point): 16 s on 16 vCPUs (AMD EPYC).", "Our DFT code, r²SCAN single point with band energies (10 atoms, 196 k-points, bands at 4 k-points): 11 s on 4 vCPUs (Intel Xeon).", "Our DFT code, r²SCAN DFPT Γ-point phonons, permittivity and Born charges with their ground state (10 atoms, 128 k-points, further k-points of its own for the field's response): 27 s on 4 vCPUs (AMD EPYC 9R45).", "pydefect, finite-size charge corrections, 14 runs: 1 to 4 s each on 4 vCPUs, summing to 35 s.", "Its runs, timed or not, include those on the perfect crystal, and any on an element, but not those behind its hull of competing phases."]}}